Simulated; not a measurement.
{"formula": "K3SbSeS3", "space_group": "R3c", "property": "phonon spectrum", "method": {"name": "harmonic phonons by finite displacements in r²SCAN+rVV10", "program": "The DFT code for the forces and phonopy 4.13 for the interpolation, with our own scripts for the force constants and sums", "known_error": "In our tests of r²SCAN on insulators without moments, the highest optical frequency at Γ, without any longitudinal shift, was typically 1.3% from the measured one (91 crystals) and the entropy at 298 K 1.2% (62), with nine in ten within about 6 and 4%, but one soft polar mode was 30% too low."}, "notes": ["The force constants are from frozen waves at 4 distinct wavevectors, on a superlattice that is at least 15 Å across.", "The LO–TO splitting is from Born charges and ε∞ found by perturbation theory with r²SCAN.", "The optical frequencies at Γ are without the shift of the longitudinal modes.", "The sums over the modes are given whether or not the crystal survives to each temperature, and leave out anharmonicity and thermal expansion.", "An instability between the calculated wavevectors could be missed, as could a weak one to a uniform strain.", "The Debye temperature is that of a Debye spectrum with the same mean frequency, and can lie far from the usual one, which rests on the sound waves.", "The dispersion's lines are in the reciprocal axes of the conventional cell, and run from Γ up to the wave that doubles the primitive cell. A point with * is interpolated, which is least sure for the lowest branches, and can make a real mode imaginary. At ζ = 0 the longitudinal modes have their shift for that direction.", "Wavevectors q are in the reciprocal axes of the conventional cell.", "The values leave out spin–orbit coupling.", "The remaining notes are on the crystal's structure and ground state.", "The gap in r²SCAN+rVV10 is typically 20 to 30% too narrow, by our tests."], "values": {"has_imaginary_modes": false, "highest_frequency_cm-1": 382, "optical_frequencies_at_gamma_cm-1": [29, 29, 52, 60, 60, 60, 71, 71, 74, 83, 83, 92, 101, 107, 107, 117, 117, 124, 124, 126, 136, 136, 144, 148, 152, 152, 161, 161, 162, 168, 168, 195, 195, 196, 196, 198, 198, 243, 254, 355, 358, 361, 361, 370, 370], "highest_longitudinal_frequency_at_gamma_cm-1": 382, "frequencies_at_zone_boundary_cm-1": {"q = (1/2, 0, 1/2)": [22, 22, 33, 33, 51, 51, 55, 55, 64, 64, 81, 81, 89, 89, 101, 101, 105, 105, 111, 111, 119, 119, 127, 127, 141, 141, 144, 144, 158, 158, 163, 163, 176, 176, 193, 193, 197, 197, 205, 205, 250, 250, 357, 357, 365, 365, 373, 373], "q = (0, 1/2, 1)": [33, 41, 42, 44, 54, 55, 58, 65, 68, 68, 75, 81, 90, 95, 97, 98, 100, 105, 108, 111, 114, 117, 121, 134, 138, 139, 141, 143, 154, 161, 168, 171, 175, 176, 190, 193, 198, 200, 200, 202, 245, 253, 356, 357, 361, 366, 371, 374], "q = (0, 0, 3/2)": [49, 49, 49, 49, 57, 57, 72, 72, 72, 72, 74, 74, 94, 94, 95, 95, 95, 95, 110, 110, 110, 110, 126, 126, 126, 126, 147, 147, 168, 168, 171, 171, 171, 171, 188, 188, 201, 201, 201, 201, 249, 249, 357, 357, 367, 367, 367, 367]}, "dispersion_cm-1": {"(ζ, 0, 0)": {"ζ = 0": [0, 0, 0, 29, 29, 52, 60, 60, 60, 71, 71, 74, 83, 89, 92, 101, 107, 107, 117, 117, 124, 125, 126, 136, 138, 144, 148, 151, 152, 161, 161, 162, 168, 170, 195, 195, 196, 198, 198, 217, 243, 254, 355, 358, 361, 370, 370, 382], "ζ = 3/4*": [34, 36, 44, 46, 53, 54, 60, 60, 68, 69, 73, 82, 89, 91, 99, 100, 103, 106, 107, 110, 114, 118, 122, 131, 134, 135, 141, 148, 158, 162, 166, 168, 174, 176, 190, 195, 197, 199, 201, 204, 245, 254, 357, 358, 365, 366, 366, 374], "ζ = 3/2": [33, 41, 42, 44, 54, 55, 58, 65, 68, 68, 75, 81, 90, 95, 97, 98, 100, 105, 108, 111, 114, 117, 121, 134, 138, 139, 141, 143, 154, 161, 168, 171, 175, 176, 190, 193, 198, 200, 200, 202, 245, 253, 356, 357, 361, 366, 371, 374]}, "(ζ, ζ, 0)": {"ζ = 0": [0, 0, 0, 29, 29, 52, 60, 60, 60, 71, 71, 74, 83, 89, 92, 101, 107, 107, 117, 117, 124, 125, 126, 136, 138, 144, 148, 151, 152, 161, 161, 162, 168, 170, 195, 195, 196, 198, 198, 217, 243, 254, 355, 358, 361, 370, 370, 382], "ζ = 1/3*": [31, 31, 36, 44, 46, 52, 56, 60, 66, 70, 77, 79, 87, 89, 97, 104, 105, 109, 110, 111, 115, 119, 123, 134, 137, 140, 142, 144, 155, 159, 168, 169, 172, 175, 191, 193, 197, 199, 200, 208, 244, 254, 355, 357, 363, 365, 370, 377], "ζ = 1/2": [33, 41, 42, 44, 54, 55, 58, 65, 68, 68, 75, 81, 90, 95, 97, 98, 100, 105, 108, 111, 114, 117, 121, 134, 138, 139, 141, 143, 154, 161, 168, 171, 175, 176, 190, 193, 198, 200, 200, 202, 245, 253, 356, 357, 361, 366, 371, 374]}, "(0, 0, ζ)": {"ζ = 0": [0, 0, 0, 29, 29, 52, 60, 60, 64, 71, 71, 81, 83, 83, 92, 101, 107, 107, 117, 117, 124, 124, 126, 136, 136, 144, 149, 151, 151, 161, 161, 162, 168, 168, 195, 196, 196, 198, 198, 218, 254, 257, 358, 361, 361, 363, 370, 370], "ζ = 3/4*": [31, 31, 46, 48, 48, 48, 59, 59, 66, 67, 67, 87, 89, 95, 95, 102, 102, 103, 110, 110, 119, 119, 130, 130, 132, 138, 138, 150, 155, 162, 163, 163, 175, 175, 191, 198, 198, 200, 200, 206, 246, 255, 358, 361, 363, 363, 370, 370], "ζ = 3/2": [49, 49, 49, 49, 57, 57, 72, 72, 72, 72, 74, 74, 94, 94, 95, 95, 95, 95, 110, 110, 110, 110, 126, 126, 126, 126, 147, 147, 168, 168, 171, 171, 171, 171, 188, 188, 201, 201, 201, 201, 249, 249, 357, 357, 367, 367, 367, 367]}}, "density_of_states": {"bin_width_cm-1": 20, "percent_of_modes": [1, 5, 10, 8, 8, 14, 8, 7, 10, 8, 4, 0, 4, 0, 0, 0, 0, 4, 8, 0]}, "mean_frequency_cm-1": 154, "mean_frequency_by_element_cm-1": {"K": 111, "Sb": 160, "Se": 118, "S": 207}, "debye_temperature_of_the_mean_frequency_K": 295, "widest_gap_cm-1": 98, "branch_groups": [{"branches": 34, "range_cm-1": [0, 177], "kinetic_energy_percent": {"K": 49, "S": 25, "Se": 14, "Sb": 11}}, {"branches": 6, "range_cm-1": [188, 218], "kinetic_energy_percent": {"S": 74, "K": 19}}, {"branches": 2, "range_cm-1": [243, 257], "kinetic_energy_percent": {"Se": 50, "Sb": 37, "S": 12}}, {"branches": 6, "range_cm-1": [355, 382], "kinetic_energy_percent": {"S": 79, "Sb": 20}}], "zero_point_energy_meV_per_atom": 28.6, "vibrational_free_energy_meV_per_atom": {"50 K": 27, "100 K": 22, "200 K": -2, "298 K": -36, "600 K": -185, "1000 K": -442}, "vibrational_entropy_J_per_K_mol_atoms": {"50 K": 6.2, "100 K": 15.4, "200 K": 29.1, "298 K": 38.2, "600 K": 55.1, "1000 K": 67.7}, "isochoric_heat_capacity_J_per_K_mol_atoms": {"50 K": 9.6, "100 K": 17.0, "200 K": 22.0, "298 K": 23.5, "600 K": 24.6, "1000 K": 24.8}, "isochoric_specific_heat_at_298_K_J_per_g_K": 0.454, "mean_on_site_force_constant_N_per_m": {"K": 33, "Sb": 292, "Se": 89, "S": 102}, "rms_displacement_along_one_axis_at_298_K_Å": {"K": 0.192, "Sb": 0.131, "Se": 0.161, "S": 0.153}, "rms_displacement_along_one_axis_at_0_K_Å": {"K": 0.071, "Sb": 0.041, "Se": 0.053, "S": 0.061}, "rms_displacement_by_axis_at_298_K_Å": {"K": {"c": 0.215, "perpendicular to c": 0.18}, "Sb": {"c": 0.135, "perpendicular to c": 0.129}, "Se": {"c": 0.137, "perpendicular to c": 0.171}, "S": {"c": 0.171, "perpendicular to c": 0.144}}}, "structure": {"cell": {"a": 11.052, "c": 13.24}, "sites": [["K", "18b", 0.0091, 0.4648, 0], ["Sb", "6a", 0, 0, 0.0052], ["Se", "6a", 0, 0, 0.1933], ["S", "18b", 0.1944, 0.4366, 0.6122]], "relaxed_in": "r²SCAN+rVV10", "starting_structure": "a calculated one, made by putting other elements into a structure from the Materials Project or the Crystallography Open Database and relaxing it with the learned potential PET-OMat"}, "ground_state": {"method": "r²SCAN+rVV10", "program": "dft", "energy_above_hull_meV_per_atom": 0, "magnetic_order": "none"}, "notes_on_the_results": {"notes": ["The zone's boundary is listed only where a wave doubles the cell. The softest mode there has 47% of its kinetic energy on K, 19% on Sb, 18% on S and 16% on Se. K moves furthest."]}, "run_times": {"this_property": ["r²SCAN+rVV10 single point (16 atoms, 4×4×4 k-mesh): 36 s on 4 vCPUs (Intel Xeon).", "r²SCAN+rVV10 single point, 73 runs: from 8 s (16 atoms, 4×4×4 k-mesh) to 82 s (32 atoms, 32 k-points) on 16 vCPUs, summing to 42 min.", "r²SCAN DFPT permittivity and Born charges with their ground state (16 atoms, 32 k-points, further k-points of its own for the field's response): 21 s on 16 vCPUs (Intel Xeon).", "phonopy, phonon spectrum and thermal properties from given force constants (16 atoms): 3 s on 4 vCPUs (AMD EPYC).", "phonopy, phonon density of states from given force constants (16 atoms): 2 s on 4 vCPUs (AMD EPYC).", "phonopy, phonon dispersion from given force constants (16 atoms): 2 s on 4 vCPUs (AMD EPYC).", "Together these used 11 vCPU-hours."]}}